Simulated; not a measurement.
{"material": "amorphous AlN on Ge₇Sn", "family": "amorphous insulators on silicon, germanium and other cubic channels", "design": {"channel": "Ge7Sn", "host": "Al", "guest": null, "share": 0.2, "nitrogen": 1}, "what": "one periodic stack of amorphous AlN and Ge₇Sn(001), with two interfaces", "formula": "Al95Sn12Ge76N105O", "method": "A stack is periodic, with two abrupt interfaces on Ge₇Sn(001), and has no native oxide, interlayer, hydrogen or fixed charge. The insulator has just enough extra anions to take the electrons of the faces' cut bonds. The channel is an unstrained, ordered cell of eight atoms, and not a random alloy. The insulator was melted and quenched between the faces by the learned potential PET-MAD, with every mass set to 25 u, under restraints that keep the channel whole, its back bonds free of anions, the anions apart and the film unpolarised. Then r²SCAN relaxed it for up to about eight steps at one k-point, with the channel's inner planes held, and lined up the two sides by the potentials at their atoms. The insulator's edges are medians over 6 cells of the glass alone, which PET-MAD quenched and r²SCAN relaxed. They are from PBE0 with 1/ε∞ of exact exchange, in one snapshot of PET-MAD's zero-point and 300 K vibrations. The channel's edges are HSE06's at r²SCAN's lattice, with the valence edge raised as spin–orbit coupling raises r²SCAN's. The code is our DFT code, but for the channel's lattice and spin–orbit shift and the glass's ε∞, which are VASP's.", "check_against_measurements": {"summary": "This method failed its check, against internal photoemission from one group on 12 channels and photoemission from seven groups on silicon. Between channels, a change in the insulator's conduction edge over the channel's valence edge was 0.68 eV off (root mean square), where 0.5 was allowed and predicting no change gives 0.70. A change of insulator was 0.69 eV off for electrons, against 0.64, and 0.87 for holes, against 0.92. Without silica, both were about twice as far off as predicting no change. Against internal photoemission, the conduction edges of insulators other than silica lay 0.5 eV too low on silicon, on average, and 0.5 eV too high on germanium. Barriers for holes were 0.7 eV too high on average, and Al₂O₃'s and HfO₂'s on silicon 0.9 to 2.3 eV too high. Nine of the alloy channels weren't compared, SiGe among them. The channel's gap, which the barrier for electrons subtracts, is unchecked, as are the density, the permittivity and the bonds.", "properties": {}}, "caveats": ["The potential feels no long-range field, and it sets where the ions near the interface end up, and so the interface's dipole. Melting eight pairs again in r²SCAN moved their mean barriers by up to 0.7 eV, and the standard errors leave that out.", "A stack has a gap if r²SCAN gives it over 0.3 eV at its one k-point. The others are averaged in, and the mean is unsound if they are the majority.", "By our own rule, a cell is partly crystallised if its cations' strongest Bragg peak is over half a perfect crystal's. Glassy ones have 0.15 to 0.4 of it, and some lie between.", "The hybrid's gaps of these glasses can miss those of real films by about 2 eV either way. Silica's is 9.9 eV against a measured 8.9 (Afanas'ev and Stesmans, 2000)."], "caution": "Some of these results are doubtful; see the notes after them.", "this_stack": {"electron_barrier_ev": null, "hole_barrier_ev": null, "r2scan_gap_at_one_k_point_ev": 0.073}, "mean_of_all_stacks": {"electron_barrier_ev": null, "hole_barrier_ev": null, "percent_with_a_gap": 0.0}, "partly_crystallised": false, "strongest_bragg_peak_of_the_cations": 0.176, "mean_atom_of_the_channel_faces": {"bonds_to_insulator_anions": 1.75, "bonds_to_insulator_cations": 0.375, "bonds_along_the_face": 0.125, "share_with_under_four_bonds": 0.125}, "largest_force_left_ev_angstrom": 0.397, "quench_ps": 13.8, "structure_from_learned_potential": {"lattice_angstrom": [[11.592, 0.0, 0.0], [0.0, 11.592, 0.0], [0.0, 0.0, 33.997]], "sites_fractional": [["Ge", 0.9963, 0.9571, 0.4249], ["Ge", 0.2617, 0.2457, 0.427], ["Ge", 0.9729, 0.4405, 0.4359], ["Ge", 0.257, 0.7728, 0.4258], ["Ge", 0.4883, 0.9625, 0.449], ["Ge", 0.739, 0.2611, 0.4275], ["Ge", 0.4781, 0.4326, 0.4373], ["Ge", 0.7714, 0.7373, 0.4234], ["Ge", 0.1204, 0.3635, 0.3859], ["Sn", 0.3946, 0.1013, 0.3868], ["Ge", 0.1307, 0.869, 0.3773], ["Sn", 0.3916, 0.6134, 0.3935], ["Ge", 0.6102, 0.3614, 0.3799], ["Sn", 0.8763, 0.122, 0.3885], ["Ge", 0.6287, 0.8733, 0.3899], ["Sn", 0.9009, 0.5988, 0.3836], ["Ge", 0.0031, 0.2481, 0.3409], ["Ge", 0.2494, 0.9999, 0.3397], ["Ge", 0.0034, 0.749, 0.3387], ["Ge", 0.2474, 0.4974, 0.3452], ["Ge", 0.4935, 0.243, 0.3381], ["Ge", 0.7442, 0.9957, 0.3432], ["Ge", 0.5057, 0.7509, 0.3444], ["Ge", 0.7414, 0.4928, 0.3415], ["Ge", 0.125, 0.125, 0.2998], ["Ge", 0.375, 0.375, 0.2998], ["Ge", 0.125, 0.625, 0.2998], ["Ge", 0.375, 0.875, 0.2998], ["Ge", 0.625, 0.125, 0.2998], ["Ge", 0.875, 0.375, 0.2998], ["Ge", 0.625, 0.625, 0.2998], ["Ge", 0.875, 0.875, 0.2998], ["Ge", 0.0041, 0.9959, 0.2586], ["Ge", 0.2459, 0.2541, 0.2586], ["Ge", 0.0041, 0.4959, 0.2586], ["Ge", 0.2459, 0.7541, 0.2586], ["Ge", 0.5041, 0.9959, 0.2586], ["Ge", 0.7459, 0.2541, 0.2586], ["Ge", 0.5041, 0.4959, 0.2586], ["Ge", 0.7459, 0.7541, 0.2586], ["Ge", 0.125, 0.375, 0.2145], ["Sn", 0.375, 0.125, 0.2145], ["Ge", 0.125, 0.875, 0.2145], ["Sn", 0.375, 0.625, 0.2145], ["Ge", 0.625, 0.375, 0.2145], ["Sn", 0.875, 0.125, 0.2145], ["Ge", 0.625, 0.875, 0.2145], ["Sn", 0.875, 0.625, 0.2145], ["Ge", 0.0041, 0.2541, 0.1705], ["Ge", 0.2459, 0.9959, 0.1705], ["Ge", 0.0041, 0.7541, 0.1705], ["Ge", 0.2459, 0.4959, 0.1705], ["Ge", 0.5041, 0.2541, 0.1705], ["Ge", 0.7459, 0.9959, 0.1705], ["Ge", 0.5041, 0.7541, 0.1705], ["Ge", 0.7459, 0.4959, 0.1705], ["Ge", 0.125, 0.125, 0.1293], ["Ge", 0.375, 0.375, 0.1293], ["Ge", 0.125, 0.625, 0.1293], ["Ge", 0.375, 0.875, 0.1293], ["Ge", 0.625, 0.125, 0.1293], ["Ge", 0.875, 0.375, 0.1293], ["Ge", 0.625, 0.625, 0.1293], ["Ge", 0.875, 0.875, 0.1293], ["Ge", 0.9901, 0.0267, 0.0848], ["Ge", 0.2603, 0.2481, 0.0873], ["Ge", 0.0098, 0.4931, 0.0855], ["Ge", 0.2423, 0.758, 0.0888], ["Ge", 0.5076, 0.9962, 0.084], ["Ge", 0.7334, 0.2646, 0.0848], ["Ge", 0.4975, 0.5051, 0.0847], ["Ge", 0.7543, 0.7449, 0.0898], ["Ge", 0.1359, 0.3664, 0.0433], ["Sn", 0.4041, 0.1476, 0.0354], ["Ge", 0.1203, 0.8914, 0.0513], ["Sn", 0.367, 0.6392, 0.0398], ["Ge", 0.6328, 0.403, 0.0379], ["Sn", 0.7968, 0.1561, 0.0193], ["Ge", 0.631, 0.8534, 0.0454], ["Sn", 0.8965, 0.6427, 0.0408], ["Ge", 0.0223, 0.1946, 0.0188], ["Ge", 0.233, 0.0152, 0.0079], ["Ge", 0.978, 0.8301, 0.0012], ["Ge", 0.2432, 0.5035, 0.9935], ["Ge", 0.5536, 0.2789, 0.9806], ["Ge", 0.7866, 0.9334, 0.0045], ["Ge", 0.5308, 0.7283, 0.9926], ["Ge", 0.7589, 0.5474, 0.9882], ["Al", 0.3462, 0.3675, 0.9195], ["Al", 0.6335, 0.0134, 0.7818], ["N", 0.4882, 0.0063, 0.8069], ["Al", 0.3691, 0.835, 0.5092], ["Al", 0.1754, 0.6132, 0.5053], ["Al", 0.884, 0.062, 0.8306], ["Al", 0.8367, 0.8838, 0.4966], ["Al", 0.6279, 0.272, 0.7387], ["N", 0.1393, 0.3275, 0.8366], ["N", 0.4673, 0.9415, 0.647], ["N", 0.3575, 0.0135, 0.7201], ["N", 0.0844, 0.9747, 0.4714], ["N", 0.0104, 0.836, 0.9471], ["N", 0.5432, 0.0526, 0.5665], ["N", 0.9263, 0.9606, 0.6434], ["N", 0.9357, 0.3505, 0.7223], ["N", 0.3116, 0.5659, 0.7519], ["N", 0.4122, 0.2031, 0.8573], ["N", 0.622, 0.6101, 0.968], ["Al", 0.5558, 0.7059, 0.8464], ["N", 0.8493, 0.1241, 0.5746], ["Al", 0.9977, 0.7854, 0.5624], ["N", 0.701, 0.3913, 0.7701], ["N", 0.3483, 0.2414, 0.5471], ["Al", 0.3567, 0.1836, 0.7213], ["N", 0.3864, 0.7033, 0.8333], ["N", 0.6662, 0.6172, 0.8151], ["N", 0.5325, 0.2915, 0.6148], ["Al", 0.6728, 0.07, 0.9366], ["N", 0.5039, 0.815, 0.9492], ["Al", 0.5987, 0.2274, 0.6613], ["Al", 0.8458, 0.4412, 0.7544], ["Al", 0.8435, 0.3532, 0.874], ["N", 0.9801, 0.7401, 0.655], ["N", 0.0299, 0.68, 0.522], ["N", 0.6798, 0.1121, 0.6331], ["Al", 0.7147, 0.7484, 0.5668], ["N", 0.7498, 0.4149, 0.5953], ["N", 0.356, 0.3456, 0.4559], ["N", 0.0539, 0.6257, 0.7275], ["Al", 0.7415, 0.3948, 0.5437], ["N", 0.1366, 0.8496, 0.8529], ["Al", 0.9702, 0.4861, 0.6952], ["N", 0.5737, 0.554, 0.7231], ["Al", 0.5884, 0.4474, 0.6131], ["Al", 0.1027, 0.7124, 0.9321], ["N", 0.9379, 0.4769, 0.7964], ["Al", 0.0923, 0.3101, 0.7224], ["Al", 0.8963, 0.8685, 0.7851], ["Al", 0.2166, 0.9154, 0.7194], ["Al", 0.9366, 0.9754, 0.6992], ["N", 0.1163, 0.1238, 0.5529], ["Al", 0.4113, 0.5434, 0.8502], ["Al", 0.0623, 0.9639, 0.8837], ["N", 0.8862, 0.8463, 0.7307], ["N", 0.6795, 0.1855, 0.9727], ["N", 0.9036, 0.8386, 0.4491], ["N", 0.5313, 0.8604, 0.4939], ["Al", 0.8553, 0.6195, 0.9037], ["N", 0.1133, 0.1096, 0.9881], ["Al", 0.4224, 0.5944, 0.7115], ["Al", 0.2255, 0.202, 0.5853], ["Al", 0.5149, 0.9786, 0.8627], ["Al", 0.6423, 0.8096, 0.921], ["Al", 0.7347, 0.8669, 0.7168], ["Al", 0.8458, 0.1001, 0.6296], ["Al", 0.5863, 0.2482, 0.4873], ["Al", 0.9199, 0.7013, 0.7074], ["Al", 0.6265, 0.187, 0.5846], ["O", 0.5018, 0.2237, 0.7042], ["Al", 0.9837, 0.2011, 0.5641], ["N", 0.7061, 0.3124, 0.6904], ["Al", 0.4431, 0.6403, 0.5642], ["Al", 0.6105, 0.6775, 0.6819], ["Al", 0.2408, 0.0112, 0.4793], ["Al", 0.2024, 0.1242, 0.9416], ["N", 0.9288, 0.4965, 0.6419], ["Al", 0.1461, 0.9386, 0.8066], ["N", 0.6762, 0.2532, 0.5329], ["N", 0.5357, 0.5718, 0.8848], ["N", 0.1507, 0.6132, 0.8157], ["Al", 0.2164, 0.2208, 0.8005], ["N", 0.3525, 0.2626, 0.7702], ["Al", 0.3244, 0.5578, 0.6222], ["Al", 0.4676, 0.1768, 0.807], ["N", 0.2367, 0.8626, 0.6671], ["N", 0.4425, 0.4939, 0.5876], ["N", 0.5845, 0.6764, 0.5481], ["Al", 0.322, 0.0038, 0.6566], ["N", 0.7693, 0.9539, 0.8084], ["Al", 0.2704, 0.315, 0.5032], ["N", 0.9836, 0.3507, 0.902], ["N", 0.7523, 0.0111, 0.5098], ["Al", 0.2999, 0.0818, 0.8643], ["N", 0.7433, 0.9336, 0.9504], ["Al", 0.7928, 0.554, 0.6201], ["Al", 0.37, 0.4242, 0.7749], ["Al", 0.7178, 0.2758, 0.8113], ["N", 0.8349, 0.4807, 0.5111], ["Al", 0.9075, 0.3585, 0.6173], ["N", 0.5123, 0.339, 0.9304], ["Al", 0.0265, 0.6046, 0.7805], ["Al", 0.4008, 0.3417, 0.5876], ["N", 0.1396, 0.5603, 0.9552], ["Al", 0.9991, 0.3193, 0.8068], ["Al", 0.3629, 0.8788, 0.9337], ["Al", 0.0087, 0.0991, 0.7533], ["N", 0.9987, 0.3595, 0.5714], ["N", 0.9999, 0.9932, 0.7948], ["N", 0.6146, 0.9429, 0.7341], ["N", 0.2295, 0.2742, 0.9286], ["N", 0.1572, 0.7097, 0.4598], ["Al", 0.6955, 0.4794, 0.6965], ["N", 0.9487, 0.9065, 0.5349], ["N", 0.6761, 0.6406, 0.4524], ["Al", 0.115, 0.2655, 0.8898], ["N", 0.2441, 0.3487, 0.6085], ["Al", 0.1414, 0.4379, 0.5752], ["Al", 0.4924, 0.9131, 0.7038], ["N", 0.9023, 0.9681, 0.8771], ["N", 0.0858, 0.2315, 0.7686], ["Al", 0.0526, 0.7115, 0.8471], ["Al", 0.4126, 0.0959, 0.5367], ["N", 0.3677, 0.9408, 0.8813], ["N", 0.7267, 0.8851, 0.5948], ["N", 0.1457, 0.0963, 0.8893], ["N", 0.5877, 0.4089, 0.4756], ["Al", 0.0665, 0.1245, 0.4985], ["N", 0.507, 0.0981, 0.4864], ["N", 0.3006, 0.974, 0.531], ["Al", 0.8754, 0.6293, 0.5283], ["Al", 0.1622, 0.4828, 0.8489], ["N", 0.2069, 0.1785, 0.4748], ["Al", 0.293, 0.804, 0.8671], ["N", 0.327, 0.5183, 0.6736], ["Al", 0.7612, 0.8709, 0.8561], ["N", 0.8168, 0.4021, 0.4302], ["N", 0.8073, 0.5125, 0.8677], ["N", 0.0219, 0.6267, 0.8926], ["N", 0.2439, 0.8479, 0.7704], ["Al", 0.0843, 0.859, 0.6439], ["Al", 0.2298, 0.7211, 0.5796], ["N", 0.8638, 0.6701, 0.5852], ["N", 0.775, 0.7509, 0.515], ["Al", 0.5517, 0.2376, 0.8849], ["N", 0.3331, 0.8976, 0.4549], ["N", 0.93, 0.7208, 0.809], ["Al", 0.0162, 0.6149, 0.6243], ["N", 0.6025, 0.0864, 0.8912], ["N", 0.9445, 0.2254, 0.5058], ["N", 0.7897, 0.7613, 0.8989], ["Al", 0.7273, 0.4916, 0.466], ["Al", 0.2798, 0.6873, 0.7907], ["Al", 0.0427, 0.8017, 0.483], ["Al", 0.2779, 0.5882, 0.9226], ["N", 0.9437, 0.221, 0.6463], ["N", 0.6523, 0.5557, 0.6473], ["N", 0.6198, 0.1785, 0.7828], ["N", 0.2918, 0.4869, 0.8802], ["N", 0.6042, 0.8448, 0.8673], ["Al", 0.6503, 0.49, 0.8579], ["N", 0.2609, 0.7454, 0.9181], ["N", 0.2202, 0.0776, 0.6216], ["Al", 0.5964, 0.9786, 0.6149], ["Al", 0.1802, 0.9861, 0.5722], ["N", 0.1574, 0.5838, 0.5984], ["Al", 0.6259, 0.7221, 0.498], ["N", 0.8723, 0.2315, 0.827], ["Al", 0.1941, 0.5578, 0.7128], ["Al", 0.2419, 0.3737, 0.6642], ["N", 0.0921, 0.0176, 0.7074], ["N", 0.4634, 0.7448, 0.6929], ["N", 0.3653, 0.7078, 0.6074], ["N", 0.6711, 0.3279, 0.8609], ["N", 0.3085, 0.6938, 0.53], ["Al", 0.1185, 0.1302, 0.6659], ["N", 0.1622, 0.4399, 0.5178], ["N", 0.2258, 0.2309, 0.6907], ["Al", 0.8733, 0.8789, 0.9225], ["Al", 0.9861, 0.3871, 0.5149], ["Al", 0.8565, 0.2403, 0.6968], ["Al", 0.8337, 0.8258, 0.6371], ["N", 0.7264, 0.78, 0.6732], ["N", 0.8295, 0.5592, 0.7154], ["Al", 0.3814, 0.7954, 0.6502], ["Al", 0.0091, 0.4837, 0.9313], ["N", 0.3679, 0.5004, 0.9558], ["Al", 0.355, 0.9733, 0.7805], ["N", 0.2906, 0.9961, 0.959], ["Al", 0.5229, 0.5152, 0.9367], ["N", 0.1264, 0.8413, 0.5893], ["N", 0.8659, 0.5368, 0.9504], ["Al", 0.8286, 0.9714, 0.5625], ["Al", 0.5996, 0.9935, 0.5187], ["N", 0.1222, 0.4344, 0.6908], ["N", 0.8746, 0.1034, 0.7221], ["Al", 0.601, 0.5212, 0.7773], ["Al", 0.8035, 0.1585, 0.5212], ["N", 0.4779, 0.4671, 0.8083], ["Al", 0.8286, 0.5929, 0.8213], ["N", 0.2488, 0.0638, 0.8102]]}, "structure_after_r2scan": {"lattice_angstrom": [[11.592, 0.0, 0.0], [0.0, 11.592, 0.0], [0.0, 0.0, 33.997]], "sites_fractional": [["Ge", 0.9882, 0.9667, 0.4281], ["Ge", 0.2558, 0.2577, 0.4323], ["Ge", 0.9663, 0.4539, 0.4359], ["Ge", 0.2472, 0.7842, 0.4304], ["Ge", 0.4763, 0.9757, 0.4542], ["Ge", 0.7362, 0.2655, 0.4329], ["Ge", 0.4697, 0.4481, 0.4421], ["Ge", 0.7676, 0.7477, 0.4285], ["Ge", 0.1188, 0.3694, 0.3854], ["Sn", 0.3848, 0.1129, 0.3885], ["Ge", 0.1239, 0.876, 0.3804], ["Sn", 0.3819, 0.6254, 0.3962], ["Ge", 0.6028, 0.3733, 0.3837], ["Sn", 0.869, 0.1302, 0.39], ["Ge", 0.6283, 0.8763, 0.3889], ["Sn", 0.8888, 0.6102, 0.3828], ["Ge", 0.0023, 0.2484, 0.3417], ["Ge", 0.2481, 0.999, 0.3408], ["Ge", 0.005, 0.752, 0.3395], ["Ge", 0.2491, 0.4999, 0.3457], ["Ge", 0.4999, 0.2459, 0.3399], ["Ge", 0.7451, 0.9977, 0.3433], ["Ge", 0.5049, 0.751, 0.345], ["Ge", 0.7385, 0.492, 0.3421], ["Ge", 0.125, 0.125, 0.2998], ["Ge", 0.375, 0.375, 0.2998], ["Ge", 0.125, 0.625, 0.2998], ["Ge", 0.375, 0.875, 0.2998], ["Ge", 0.625, 0.125, 0.2998], ["Ge", 0.875, 0.375, 0.2998], ["Ge", 0.625, 0.625, 0.2998], ["Ge", 0.875, 0.875, 0.2998], ["Ge", 0.0041, 0.9959, 0.2586], ["Ge", 0.2459, 0.2541, 0.2586], ["Ge", 0.0041, 0.4959, 0.2586], ["Ge", 0.2459, 0.7541, 0.2586], ["Ge", 0.5041, 0.9959, 0.2586], ["Ge", 0.7459, 0.2541, 0.2586], ["Ge", 0.5041, 0.4959, 0.2586], ["Ge", 0.7459, 0.7541, 0.2586], ["Ge", 0.125, 0.375, 0.2145], ["Sn", 0.375, 0.125, 0.2145], ["Ge", 0.125, 0.875, 0.2145], ["Sn", 0.375, 0.625, 0.2145], ["Ge", 0.625, 0.375, 0.2145], ["Sn", 0.875, 0.125, 0.2145], ["Ge", 0.625, 0.875, 0.2145], ["Sn", 0.875, 0.625, 0.2145], ["Ge", 0.0041, 0.2541, 0.1705], ["Ge", 0.2459, 0.9959, 0.1705], ["Ge", 0.0041, 0.7541, 0.1705], ["Ge", 0.2459, 0.4959, 0.1705], ["Ge", 0.5041, 0.2541, 0.1705], ["Ge", 0.7459, 0.9959, 0.1705], ["Ge", 0.5041, 0.7541, 0.1705], ["Ge", 0.7459, 0.4959, 0.1705], ["Ge", 0.125, 0.125, 0.1293], ["Ge", 0.375, 0.375, 0.1293], ["Ge", 0.125, 0.625, 0.1293], ["Ge", 0.375, 0.875, 0.1293], ["Ge", 0.625, 0.125, 0.1293], ["Ge", 0.875, 0.375, 0.1293], ["Ge", 0.625, 0.625, 0.1293], ["Ge", 0.875, 0.875, 0.1293], ["Ge", 0.986, 0.0309, 0.0868], ["Ge", 0.2629, 0.2406, 0.0835], ["Ge", 0.0119, 0.4896, 0.0868], ["Ge", 0.2431, 0.7569, 0.0902], ["Ge", 0.5013, 0.9963, 0.0833], ["Ge", 0.7275, 0.2692, 0.0867], ["Ge", 0.4925, 0.5086, 0.0865], ["Ge", 0.7529, 0.7442, 0.0915], ["Ge", 0.1327, 0.364, 0.0431], ["Sn", 0.4011, 0.1279, 0.0249], ["Ge", 0.1027, 0.8807, 0.0572], ["Sn", 0.3613, 0.6375, 0.0407], ["Ge", 0.6262, 0.4079, 0.0416], ["Sn", 0.787, 0.1613, 0.0226], ["Ge", 0.6255, 0.8526, 0.0492], ["Sn", 0.8885, 0.6316, 0.0442], ["Ge", 0.0072, 0.1971, 0.024], ["Ge", 0.1789, 0.9922, 0.0053], ["Ge", 0.9536, 0.8233, 0.0089], ["Ge", 0.2339, 0.5066, 0.995], ["Ge", 0.5515, 0.2919, 0.9827], ["Ge", 0.7737, 0.9418, 0.0096], ["Ge", 0.5259, 0.7362, 0.9978], ["Ge", 0.7485, 0.5512, 0.9915], ["Al", 0.3395, 0.3822, 0.9212], ["Al", 0.6222, 0.0303, 0.7874], ["N", 0.4768, 0.0251, 0.8133], ["Al", 0.3574, 0.8461, 0.5134], ["Al", 0.1651, 0.6262, 0.5098], ["Al", 0.8723, 0.0797, 0.8352], ["Al", 0.8262, 0.8962, 0.5009], ["Al", 0.6186, 0.2882, 0.7437], ["N", 0.131, 0.3425, 0.8418], ["N", 0.4559, 0.9571, 0.6525], ["N", 0.3471, 0.0298, 0.7262], ["N", 0.0731, 0.9872, 0.4755], ["N", 0.9993, 0.8453, 0.9569], ["N", 0.5321, 0.064, 0.5713], ["N", 0.9169, 0.9762, 0.6497], ["N", 0.9258, 0.3645, 0.728], ["N", 0.3014, 0.5815, 0.7573], ["N", 0.4023, 0.2249, 0.8635], ["N", 0.6119, 0.6153, 0.9739], ["Al", 0.5468, 0.723, 0.8511], ["N", 0.8425, 0.136, 0.5792], ["Al", 0.9885, 0.7978, 0.5664], ["N", 0.6919, 0.4074, 0.7756], ["N", 0.3379, 0.2537, 0.5525], ["Al", 0.3465, 0.1989, 0.7258], ["N", 0.3764, 0.7226, 0.8394], ["N", 0.6573, 0.634, 0.8201], ["N", 0.5208, 0.3059, 0.62], ["Al", 0.6748, 0.0871, 0.9389], ["N", 0.5008, 0.83, 0.956], ["Al", 0.5892, 0.2423, 0.6661], ["Al", 0.8363, 0.457, 0.7594], ["Al", 0.8358, 0.3702, 0.8782], ["N", 0.9664, 0.7541, 0.6599], ["N", 0.0196, 0.692, 0.5265], ["N", 0.6696, 0.1268, 0.6376], ["Al", 0.7071, 0.7611, 0.5717], ["N", 0.7374, 0.4272, 0.5998], ["N", 0.3492, 0.3567, 0.4612], ["N", 0.0471, 0.6443, 0.733], ["Al", 0.7321, 0.4066, 0.5482], ["N", 0.1288, 0.8684, 0.8584], ["Al", 0.9588, 0.4989, 0.6997], ["N", 0.5633, 0.5689, 0.7278], ["Al", 0.5773, 0.4616, 0.6175], ["Al", 0.0942, 0.7288, 0.9379], ["N", 0.9286, 0.4937, 0.8017], ["Al", 0.0822, 0.3238, 0.7269], ["Al", 0.8863, 0.8853, 0.7901], ["Al", 0.2066, 0.9336, 0.7243], ["Al", 0.9259, 0.9918, 0.7049], ["N", 0.1068, 0.137, 0.5567], ["Al", 0.4025, 0.5619, 0.8545], ["Al", 0.0544, 0.991, 0.8842], ["N", 0.8745, 0.8614, 0.7359], ["N", 0.6794, 0.2017, 0.9753], ["N", 0.8929, 0.8493, 0.4533], ["N", 0.5219, 0.8719, 0.4981], ["Al", 0.8467, 0.6383, 0.9077], ["N", 0.0958, 0.1143, 0.9901], ["Al", 0.4116, 0.6097, 0.7163], ["Al", 0.2143, 0.2147, 0.5897], ["Al", 0.507, 0.9944, 0.8678], ["Al", 0.636, 0.8298, 0.926], ["Al", 0.7227, 0.8823, 0.7221], ["Al", 0.8363, 0.1142, 0.634], ["Al", 0.5761, 0.2595, 0.4913], ["Al", 0.9132, 0.716, 0.7127], ["Al", 0.6117, 0.2002, 0.5891], ["O", 0.4926, 0.2388, 0.7095], ["Al", 0.9743, 0.2135, 0.5674], ["N", 0.6963, 0.3275, 0.6958], ["Al", 0.4328, 0.654, 0.5692], ["Al", 0.5979, 0.6936, 0.6858], ["Al", 0.23, 0.0223, 0.4836], ["Al", 0.1975, 0.1494, 0.9486], ["N", 0.9166, 0.5088, 0.6467], ["Al", 0.1383, 0.9535, 0.8106], ["N", 0.6652, 0.2651, 0.5379], ["N", 0.5273, 0.5885, 0.8893], ["N", 0.1413, 0.6304, 0.8211], ["Al", 0.206, 0.2359, 0.8048], ["N", 0.3431, 0.2788, 0.7755], ["Al", 0.3131, 0.5731, 0.6275], ["Al", 0.457, 0.1962, 0.8122], ["N", 0.2242, 0.8794, 0.6723], ["N", 0.4306, 0.5081, 0.5931], ["N", 0.5753, 0.6898, 0.5534], ["Al", 0.3097, 0.0179, 0.6601], ["N", 0.7597, 0.9709, 0.8145], ["Al", 0.2608, 0.327, 0.5083], ["N", 0.974, 0.3671, 0.9076], ["N", 0.742, 0.023, 0.5151], ["Al", 0.2934, 0.1007, 0.8694], ["N", 0.7373, 0.9491, 0.9553], ["Al", 0.7818, 0.5657, 0.6238], ["Al", 0.3615, 0.4404, 0.7793], ["Al", 0.7085, 0.293, 0.8163], ["N", 0.8276, 0.4916, 0.5157], ["Al", 0.8978, 0.3701, 0.6221], ["N", 0.5058, 0.3536, 0.9344], ["Al", 0.0172, 0.6216, 0.7855], ["Al", 0.3886, 0.3557, 0.5929], ["N", 0.1315, 0.5754, 0.9596], ["Al", 0.9891, 0.3357, 0.8112], ["Al", 0.3624, 0.897, 0.9407], ["Al", 0.9988, 0.1147, 0.7586], ["N", 0.9888, 0.3708, 0.5766], ["N", 0.991, 0.0101, 0.8013], ["N", 0.6022, 0.9555, 0.7406], ["N", 0.2186, 0.2993, 0.9367], ["N", 0.149, 0.7245, 0.4657], ["Al", 0.686, 0.4957, 0.7007], ["N", 0.9393, 0.9191, 0.539], ["N", 0.6727, 0.6515, 0.4574], ["Al", 0.1066, 0.2852, 0.8955], ["N", 0.2321, 0.3605, 0.6135], ["Al", 0.1307, 0.4513, 0.5805], ["Al", 0.4815, 0.9286, 0.7089], ["N", 0.8952, 0.9884, 0.8833], ["N", 0.0757, 0.2477, 0.7737], ["Al", 0.0442, 0.7291, 0.8521], ["Al", 0.4014, 0.1079, 0.5412], ["N", 0.3601, 0.9616, 0.8897], ["N", 0.7196, 0.8982, 0.5998], ["N", 0.1438, 0.1154, 0.8971], ["N", 0.5811, 0.4199, 0.4795], ["Al", 0.056, 0.1378, 0.502], ["N", 0.4953, 0.1107, 0.4915], ["N", 0.2895, 0.9856, 0.5356], ["Al", 0.8659, 0.6413, 0.5325], ["Al", 0.1572, 0.4976, 0.8517], ["N", 0.1983, 0.1906, 0.4793], ["Al", 0.2847, 0.8247, 0.8735], ["N", 0.3157, 0.5325, 0.679], ["Al", 0.7522, 0.886, 0.8611], ["N", 0.8123, 0.4062, 0.4361], ["N", 0.7987, 0.5301, 0.8727], ["N", 0.0123, 0.6477, 0.8984], ["N", 0.2353, 0.8651, 0.7757], ["Al", 0.0719, 0.8724, 0.6484], ["Al", 0.2192, 0.734, 0.5845], ["N", 0.8564, 0.6803, 0.5894], ["N", 0.7655, 0.7636, 0.5201], ["Al", 0.5456, 0.2544, 0.8889], ["N", 0.3224, 0.9092, 0.4596], ["N", 0.9205, 0.7382, 0.8148], ["Al", 0.0007, 0.6293, 0.628], ["N", 0.5948, 0.103, 0.8958], ["N", 0.9339, 0.2384, 0.5106], ["N", 0.7821, 0.7804, 0.9044], ["Al", 0.7216, 0.5019, 0.4701], ["Al", 0.2705, 0.7052, 0.7956], ["Al", 0.0328, 0.8153, 0.4879], ["Al", 0.2703, 0.6063, 0.9269], ["N", 0.9336, 0.2342, 0.6524], ["N", 0.6423, 0.5706, 0.6518], ["N", 0.6092, 0.1957, 0.7885], ["N", 0.2828, 0.5046, 0.8844], ["N", 0.5954, 0.8608, 0.8729], ["Al", 0.6421, 0.5074, 0.8618], ["N", 0.2537, 0.7665, 0.9256], ["N", 0.2068, 0.0911, 0.6261], ["Al", 0.587, 0.9918, 0.6198], ["Al", 0.1686, 0.9987, 0.5761], ["N", 0.1465, 0.5971, 0.6043], ["Al", 0.6174, 0.7329, 0.5026], ["N", 0.8634, 0.2488, 0.8328], ["Al", 0.1842, 0.573, 0.7177], ["Al", 0.2293, 0.3884, 0.6689], ["N", 0.081, 0.0352, 0.7142], ["N", 0.4512, 0.7602, 0.6984], ["N", 0.3542, 0.7226, 0.6126], ["N", 0.6644, 0.3459, 0.8662], ["N", 0.2987, 0.7055, 0.5352], ["Al", 0.1056, 0.1448, 0.6705], ["N", 0.1502, 0.4523, 0.5226], ["N", 0.2137, 0.2455, 0.6958], ["Al", 0.87, 0.8953, 0.9279], ["Al", 0.9758, 0.3992, 0.5203], ["Al", 0.8464, 0.2543, 0.7023], ["Al", 0.8221, 0.8429, 0.6431], ["N", 0.7093, 0.8007, 0.6779], ["N", 0.8212, 0.5749, 0.7206], ["Al", 0.3689, 0.81, 0.6556], ["Al", 0.0018, 0.5031, 0.9343], ["N", 0.3608, 0.5155, 0.9591], ["Al", 0.3464, 0.9921, 0.7849], ["N", 0.3029, 0.0251, 0.9734], ["Al", 0.5145, 0.5285, 0.9402], ["N", 0.1156, 0.8542, 0.5941], ["N", 0.8589, 0.5547, 0.955], ["Al", 0.8186, 0.9845, 0.5665], ["Al", 0.5886, 0.0056, 0.5232], ["N", 0.1113, 0.4499, 0.6965], ["N", 0.8623, 0.1183, 0.7289], ["Al", 0.592, 0.5378, 0.7818], ["Al", 0.7924, 0.1709, 0.5261], ["N", 0.4683, 0.4841, 0.8131], ["Al", 0.8198, 0.6091, 0.8258], ["N", 0.2391, 0.0799, 0.8164]]}, "definitions": "The barrier for holes is the channel's valence edge less the insulator's, and that for electrons is the insulator's conduction edge less the channel's. By our own rule, the glass's valence edge passes over one filled level for every 20 anions, which in oxides usually puts it 0.2 to 0.7 eV under the highest, and with nitrogen can put it further. Its conduction edge passes over up to as many empty levels that are spread over fewer than ten atoms.", "notes_on_the_results": {"caveats": ["The channel has next to no gap in this calculation, and any that the real one has would lower the barrier for electrons."], "why_null": "Most of this design's stacks have no gap, so charge can cross their interfaces and pin the line-up. The mean barriers are left null, as are those of each stack with no gap."}, "run_times": ["r²SCAN and HSE06 on the channel's crystal in our DFT code (8 atoms): 55 s on 16 vCPUs (Intel Xeon).", "melt, quench and vibrations of the glass with PET-MAD, 6 runs (142 atoms): 3,089 to 3,964 s each on 4 vCPUs (AMD EPYC).", "r²SCAN relaxation of the glass in our DFT code, 6 runs (142 atoms): 77 to 174 s each on 16 vCPUs (AMD EPYC, Intel Xeon).", "levels of the glass in our DFT code, once with HSE06 and twice with dielectric-dependent PBE0, 6 runs (142 atoms): 147 to 551 s each on 16 vCPUs (AMD EPYC, Intel Xeon).", "melt and quench of the insulator on the channel with PET-MAD, 10 runs (289 atoms): 606 to 1,936 s each on 16 vCPUs (AMD EPYC, Intel Xeon).", "r²SCAN relaxation of the stack in our DFT code, 10 runs (289 atoms): 290 to 806 s each on 16 vCPUs (AMD EPYC, Intel Xeon)."]}